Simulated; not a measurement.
{"material": "R-3m HgIn(01-12) on Fm-3m ScAs(100)", "family": "joints between two conductors", "design": {"substrate": "ScAs", "film": "HgIn", "fit": 1}, "method": "One abrupt interface between two stoichiometric slabs in vacuum, at 0 K, with the film strained to the substrate. Indices are on the axes of each space group's standard setting. Each crystal was relaxed beforehand in r²SCAN+rVV10 in VASP. The learned potential PET-MAD ranked its faces and endings, and with D3 chose the arrangement, and but for magnetic metals and some other magnets set the film's thinning and inner displacements and each slab's far face, which DFT holds as they are. r²SCAN+rVV10 in our DFT code (PAW, 480 eV, dipole correction) relaxed up to 6 Å on each side of the interface, and the same atoms of each slab alone, for up to three pairs of endings. The values are those of the pair with the highest work of separation less the cost of its two cuts, which is the potential's less what the bare slabs gain in DFT.", "check_against_measurements": {"summary": "The works were compared with published values for 30 pairs. The 6 pairs of solid elements, whose values rest on estimated surface energies, were 0.27 J/m² off (root mean square), but the 24 of a metal on a carbide, nitride or boride, mostly measured as liquid drops and then raised by 28% (the median by which the solid metals' calculated surface energies exceed their liquids' measured surface tensions), were 1.3 J/m² too high on average, and their differences hardly beat predicting none (1.15 against 1.26 J/m²). The work functions of 41 faces, nearly all of elements, were 0.31 eV off, and 0.11 eV too low on average. Works between other compounds, and the distance, are unchecked. About a fifth of the library was added after this comparison: most of its magnets, ordered alloys and semimetals, every crystal of over 24 atoms, and those with Pr, Nd or a noble gas.", "properties": {"work of separation": {"bar": "missed, with an error in a change of 1.18 J/m², against a bar of 0.45 and 1.44 for predicting no change", "least_change_taken_as_resolved": "1.45 J/m²"}, "contact potential": {"bar": "missed, with an error in a change of 0.41 eV, against a bar of 0.30 and 0.82 for predicting no change", "least_change_taken_as_resolved": "0.45 eV"}}}, "warnings": ["Nothing tests how far the two crystals would react in time, or whether this interface could be grown. Other faces, endings or oxygen contents can give very different values."], "caution": "Some of these results are doubtful; see the notes after them.", "substrate": {"formula": "ScAs", "space_group": "Fm-3m", "lattice_lengths_A": [5.47, 5.47, 5.47], "face": "(100)", "cells_in_the_ending": 1, "outer_planes_before_relaxing": "ScAs, ScAs at 2.7 Å", "on_the_relaxed_bare_face": "each element's outermost atom lies at a depth of 0.0 Å for As and 0.2 Å for Sc", "bare_work_function_eV": 4.34}, "film": {"formula": "HgIn", "space_group": "R-3m", "lattice_lengths_A": [3.67, 3.67, 12.975], "face": "(01-12)", "cells_in_the_ending": 1, "outer_planes_before_relaxing": "HgIn, HgIn at 2.9 Å", "on_the_relaxed_bare_face": "each element's outermost atom lies at a depth of 0.0 Å for Hg and 0.4 Å for In", "note": "The lattice lengths are the unstrained crystal's, and the bare levels the strained film's.", "bare_work_function_eV": 4.07}, "fit": "6 cells of HgIn(01-12) on 7 of ScAs(100), with [4-3-11] along [01-3], in 104.7 Å² and 130 atoms; the film is strained by +3.2% and −4.3% in the plane and +1.1% along its normal", "values": {"work_of_separation_J_per_m2": 0.81, "shortest_distance_across_A": 2.83, "contact_potential_eV": -0.28}, "standard_errors": {}, "definitions": {"work_of_separation_J_per_m2": "The energy to part the interface into two relaxed slabs, with the film still strained.", "shortest_distance_across_A": "The shortest distance between an atom of the substrate and one of the film.", "contact_potential_eV": "The film's work function less the substrate's, on the bare faces that join."}, "search": ["the learned potential PET-MAD, with D3's dispersion, relaxed 32 placings, and has a work of separation of 0.81 J/m² for this one", "ScAs ends, before relaxing and in one cell of its face, in ScAs, ScAs at 2.7 Å", "HgIn ends, before relaxing and in one cell of its face, in HgIn, HgIn at 2.9 Å"], "other_endings": [], "bonding": "shortest distance across 2.83 Å (In–As, the film's atom first); contacts within 1.17 times their covalent radii and 0.7 Å of both atoms' shortest: In–As 1.9 per nm² at 2.83–2.85 Å, Hg–Sc 5.7 per nm² at 3.17–3.50 Å, In–Sc 5.7 per nm² at 3.34–3.52 Å", "structure": {"cell_A": [[3.868, 7.736, 0.0], [-11.604, 3.868, 0.0], [0.0, 0.0, 40.32]], "symbols": "Sc As Sc As Sc As Sc As Sc As Sc As Sc As Sc As Sc As Sc As Sc As Sc As Sc As Sc As Sc As Sc As Sc As Sc As Sc As Sc As Sc As Sc As Sc As Sc As Sc As Sc As Sc As Sc As Sc As Sc As Sc As Sc As Sc As Sc As Sc As Hg In Hg In Hg In Hg In Hg In Hg In Hg In Hg In Hg In Hg In Hg In Hg In Hg In Hg In Hg In Hg In Hg In Hg In Hg In Hg In Hg In Hg In Hg In Hg In Hg In Hg In Hg In Hg In Hg In Hg In", "substrate_atoms": 70, "positions_from_the_learned_potential_A": [[-7.74, 3.87, 7.55], [-5.8, 5.8, 7.37], [-5.8, 5.8, 10.17], [-7.74, 3.87, 10.19], [-7.74, 3.87, 12.91], [-5.8, 5.8, 12.91], [-5.8, 5.8, 15.61], [-7.73, 3.87, 15.64], [-7.74, 3.86, 18.3], [-5.8, 5.79, 18.4], [-7.74, 7.74, 7.55], [-5.8, 9.67, 7.37], [-5.8, 9.67, 10.17], [-7.74, 7.74, 10.19], [-7.74, 7.74, 12.91], [-5.8, 9.67, 12.91], [-5.8, 9.67, 15.62], [-7.73, 7.74, 15.64], [-7.74, 7.74, 18.3], [-5.79, 9.67, 18.41], [-3.87, 3.87, 7.55], [-1.93, 5.8, 7.37], [-1.93, 5.8, 10.17], [-3.87, 3.87, 10.19], [-3.87, 3.87, 12.91], [-1.93, 5.8, 12.91], [-1.93, 5.8, 15.63], [-3.87, 3.87, 15.64], [-3.86, 3.86, 18.29], [-1.93, 5.8, 18.4], [-3.87, 7.74, 7.55], [-5.8, 1.94, 7.37], [-5.8, 1.94, 10.17], [-3.87, 7.74, 10.19], [-3.87, 7.74, 12.91], [-1.93, 9.67, 12.91], [-5.8, 1.93, 15.62], [-3.87, 7.73, 15.65], [-3.86, 7.74, 18.31], [-1.94, 9.66, 18.4], [-0.0, 0.0, 7.55], [-9.67, 5.8, 7.37], [-9.67, 5.8, 10.17], [-0.0, 0.0, 10.19], [0.0, 0.0, 12.91], [-9.67, 5.8, 12.91], [-9.67, 5.81, 15.63], [-0.0, 0.0, 15.63], [-11.58, 3.86, 18.28], [-9.66, 5.8, 18.4], [-0.0, 3.87, 7.55], [1.94, 5.8, 7.37], [1.93, 5.8, 10.17], [-0.0, 3.87, 10.19], [0.0, 3.87, 12.91], [1.93, 5.8, 12.91], [1.94, 5.8, 15.62], [0.0, 3.87, 15.66], [0.0, 3.86, 18.33], [1.93, 5.81, 18.41], [-0.0, 7.74, 7.55], [-1.93, 1.94, 7.37], [-1.93, 1.94, 10.17], [-0.0, 7.74, 10.19], [0.0, 7.74, 12.91], [-1.93, 1.93, 12.91], [-1.94, 1.93, 15.62], [0.0, 7.73, 15.63], [-0.03, 7.73, 18.28], [-1.92, 1.92, 18.4], [-1.76, 0.75, 32.95], [1.8, 5.59, 32.52], [-8.64, 8.2, 29.93], [3.26, 7.25, 29.8], [-7.73, 10.17, 27.05], [0.98, 7.26, 27.05], [1.85, 6.42, 24.01], [-6.91, 9.33, 24.07], [-5.6, 8.81, 21.24], [-8.59, 9.75, 21.08], [-10.14, 6.55, 32.95], [-10.45, 3.65, 32.52], [-5.41, 10.13, 29.93], [-8.99, 5.31, 29.8], [-8.37, 4.36, 27.05], [0.33, 1.46, 27.05], [-10.54, 4.5, 24.27], [-7.44, 3.47, 24.43], [-6.07, 2.89, 21.24], [-8.85, 3.92, 21.77], [-1.11, 6.55, 32.95], [-1.43, 3.65, 32.52], [-0.26, 2.4, 29.93], [0.04, 5.31, 29.8], [0.65, 4.36, 27.05], [-2.25, 5.33, 27.05], [-1.49, 4.46, 24.31], [1.64, 3.51, 24.35], [-8.79, 6.82, 21.2], [-0.04, 3.9, 21.8], [-7.56, 2.69, 32.95], [-4.01, 7.52, 32.52], [-2.84, 6.27, 29.93], [-2.54, 9.18, 29.8], [-1.92, 8.23, 27.05], [-4.83, 9.2, 27.05], [-4.04, 8.31, 24.35], [-1.01, 7.33, 24.33], [0.07, 6.82, 21.29], [-2.8, 7.76, 21.7], [-4.33, 4.62, 32.95], [-4.65, 1.72, 32.52], [0.39, 8.2, 29.93], [-3.19, 3.38, 29.8], [-2.57, 2.43, 27.05], [-5.47, 3.4, 27.05], [-4.65, 2.5, 24.08], [-1.84, 1.58, 23.96], [-0.12, 0.98, 21.24], [-3.07, 1.93, 21.03], [-6.91, 8.49, 32.95], [-7.23, 5.59, 32.52], [-6.06, 4.33, 29.93], [-5.77, 7.25, 29.8], [-5.15, 6.3, 27.05], [-8.05, 7.26, 27.05], [-7.18, 6.4, 24.13], [-4.37, 5.41, 24.08], [-2.94, 4.85, 21.21], [-5.88, 5.86, 21.17]], "relaxed_positions_A": [[-7.74, 3.87, 7.55], [-5.8, 5.8, 7.37], [-5.8, 5.8, 10.17], [-7.74, 3.87, 10.19], [-7.74, 3.87, 12.91], [-5.8, 5.8, 12.91], [-5.81, 5.8, 15.62], [-7.73, 3.86, 15.63], [-7.73, 3.87, 18.27], [-5.8, 5.8, 18.41], [-7.74, 7.74, 7.55], [-5.8, 9.67, 7.37], [-5.8, 9.67, 10.17], [-7.74, 7.74, 10.19], [-7.74, 7.74, 12.91], [-5.8, 9.67, 12.91], [-5.8, 9.66, 15.62], [-7.74, 7.73, 15.64], [-7.74, 7.73, 18.3], [-5.81, 9.68, 18.43], [-3.87, 3.87, 7.55], [-1.93, 5.8, 7.37], [-1.93, 5.8, 10.17], [-3.87, 3.87, 10.19], [-3.87, 3.87, 12.91], [-1.93, 5.8, 12.91], [-1.93, 5.8, 15.64], [-3.87, 3.87, 15.63], [-3.85, 3.88, 18.28], [-1.94, 5.81, 18.45], [-3.87, 7.74, 7.55], [-5.8, 1.94, 7.37], [-5.8, 1.94, 10.17], [-3.87, 7.74, 10.19], [-3.87, 7.74, 12.91], [-1.93, 9.67, 12.91], [-5.8, 1.93, 15.62], [-3.87, 7.74, 15.65], [-3.86, 7.74, 18.31], [-1.93, 9.68, 18.46], [-0.0, 0.0, 7.55], [-9.67, 5.8, 7.37], [-9.67, 5.8, 10.17], [-0.0, 0.0, 10.19], [0.0, 0.0, 12.91], [-9.67, 5.8, 12.91], [-9.67, 5.8, 15.62], [-0.0, -0.0, 15.62], [-11.61, 3.87, 18.26], [-9.68, 5.79, 18.44], [-0.0, 3.87, 7.55], [1.94, 5.8, 7.37], [1.93, 5.8, 10.17], [-0.0, 3.87, 10.19], [0.0, 3.87, 12.91], [1.93, 5.8, 12.91], [1.94, 5.8, 15.61], [-0.0, 3.86, 15.65], [-0.02, 3.86, 18.31], [1.93, 5.79, 18.4], [-0.0, 7.74, 7.55], [-1.93, 1.94, 7.37], [-1.93, 1.94, 10.17], [-0.0, 7.74, 10.19], [0.0, 7.74, 12.91], [-1.93, 1.93, 12.91], [-1.94, 1.93, 15.62], [-0.0, 7.73, 15.63], [-0.01, 7.73, 18.28], [-1.95, 1.93, 18.43], [-0.79, 1.07, 32.91], [2.76, 5.91, 32.48], [-7.67, 8.52, 29.9], [4.22, 7.57, 29.76], [-6.76, 10.49, 27.01], [1.94, 7.59, 27.01], [2.19, 6.47, 24.12], [-6.5, 9.41, 24.11], [-6.08, 8.66, 21.24], [-8.98, 9.75, 21.16], [-9.17, 6.88, 32.91], [-9.49, 3.98, 32.48], [-4.45, 10.46, 29.9], [-8.03, 5.64, 29.76], [-7.41, 4.69, 27.01], [1.29, 1.78, 27.01], [-10.02, 4.56, 24.13], [-7.1, 3.58, 24.22], [-6.86, 2.81, 21.26], [-9.67, 3.93, 21.2], [-0.15, 6.88, 32.91], [-0.46, 3.98, 32.48], [0.71, 2.72, 29.9], [1.0, 5.64, 29.76], [1.62, 4.69, 27.01], [-1.28, 5.65, 27.01], [-1.14, 4.54, 24.3], [1.83, 3.59, 24.22], [-9.05, 6.83, 21.31], [-0.37, 3.85, 21.62], [-6.6, 3.01, 32.91], [-3.04, 7.84, 32.48], [-1.87, 6.59, 29.9], [-1.58, 9.5, 29.76], [-0.96, 8.55, 27.01], [-3.86, 9.52, 27.01], [-3.66, 8.42, 24.34], [-0.73, 7.44, 24.23], [-0.28, 6.74, 21.31], [-3.17, 7.64, 21.62], [-3.37, 4.94, 32.91], [-3.69, 2.04, 32.48], [1.35, 8.52, 29.9], [-2.22, 3.7, 29.76], [-1.61, 2.75, 27.01], [-4.51, 3.72, 27.01], [-4.25, 2.58, 24.05], [-1.35, 1.61, 24.1], [-0.88, 1.04, 21.17], [-3.83, 1.9, 21.07], [-5.95, 8.81, 32.91], [-6.27, 5.91, 32.48], [-5.1, 4.65, 29.9], [-4.8, 7.57, 29.76], [-4.19, 6.62, 27.01], [-7.09, 7.59, 27.01], [-6.86, 6.5, 24.15], [-3.99, 5.49, 24.22], [-3.38, 4.74, 21.3], [-6.24, 5.7, 21.21]], "largest_force_eV_per_A": 0.033}, "notes_on_the_results": {"warnings": ["ScAs has few states at its Fermi level, which its faces, strain or doping can therefore move, and it's calculated without spin–orbit coupling."]}, "run_times": ["structure search with the learned potential PET-MAD and D3 (130 atoms): 150 s on 16 vCPUs (AMD EPYC).", "r²SCAN+rVV10 relaxation of a slab in our DFT code, 3 runs (60 to 130 atoms): 69 to 2,653 s each on 16 vCPUs (Intel Xeon).", "r²SCAN+rVV10 single point of a slab in our DFT code (130 atoms): 360 s on 60 vCPUs (AMD EPYC).", "r²SCAN+rVV10 single point of a slab in our DFT code, 2 runs (60 to 70 atoms): 194 to 379 s each on 16 vCPUs (Intel Xeon)."]}